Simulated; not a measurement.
{"formula": "Gd3Mg3AuTl2", "space_group": "P-62m", "property": "electric field gradients and quadrupole couplings", "method": {"name": "r²SCAN", "program": "dft", "known_error": "In our tests on 74 crystals, none a known magnet or with a U, 83 quadrupole couplings lay typically 10% from the measured ones, but small ones can be far off, and in four salts with nearly degenerate d orbitals Fe's Mössbauer splittings were mostly 1.6 to 3 times too large."}, "notes": ["Spin–orbit coupling is left out, which can move the gradients at and beside Gd, Au and Tl. In our tests it moved some heavy elements' by next to nothing, and Bi's in Bi₂Se₃ by over half.", "The gradients are those of the magnetic state, whose order, uneven filling of the orbitals or slight distortion can give a site a gradient or an asymmetry that the structure's symmetry forbids.", "The remaining notes are on the crystal's structure and ground state.", "r²SCAN can choose the wrong magnetic order in a metal."], "caution": "Some of these results are doubtful; see the notes after them.", "structure": {"cell": {"a": 7.567, "c": 4.521}, "sites": [["Gd", "3f", 0.4085, 0, 0], ["Mg", "3g", 0.7656, 0, 0.5], ["Au", "1a", 0, 0, 0], ["Tl", "2d", "1/3", "2/3", 0.5]], "relaxed_in": "r²SCAN", "starting_structure": "a calculated one from the Open Quantum Materials Database"}, "values": {"sites": null}, "ground_state": {"method": "r²SCAN", "program": "dft", "energy_above_hull_meV_per_atom": 0, "magnetic_order": "antiferromagnetic"}, "notes_on_the_results": {"notes": ["The gradients are for atoms at rest. Vzz is the tensor's principal value of largest size, in 10²¹ V/m², and η its asymmetry. C_Q is the size of eQVzz/h, for ¹⁹⁷Au, which has spin 3/2 and Q = +547 mb (Stone, IAEA, INDC(NDS)-0833, 2021). None is given as a value, since a gradient at Au didn't settle.", "The gradient at Au didn't settle, since its Vzz of about +1.34 changes by 0.74 on a coarser mesh of k-points.", "Vzz at other sites: Gd −7.28, Mg −0.28 to −0.25, Tl −21.3 to −19.4.", "At another element's site that isn't called unsure, a coarser mesh of k-points may change the gradient by up to a quarter, or by 0.04 × 10²¹ V/m² where it is small."]}, "run_times": {"this_property": ["r²SCAN single point with electric field gradients (18 atoms, 576 k-points, spin-polarised, 800 eV cutoff): 11 min on 32 vCPUs (Intel Xeon).", "r²SCAN single point with electric field gradients (18 atoms, 240 k-points, spin-polarised, 800 eV cutoff): 7.0 min on 16 vCPUs (Intel Xeon).", "Together these used 7.5 vCPU-hours."]}}